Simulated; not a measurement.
{"formula": "Zn2TeS", "space_group": "Cm", "property": "Seebeck coefficient against doping and temperature", "of": {"carriers": "holes"}, "method": {"name": "Boltzmann equation at a constant relaxation time, on HSE06's bands with spin–orbit coupling, as our own script fitted them to its levels and r²SCAN's", "program": "The DFT code and BoltzTraP2 26.3.1", "known_error": "In our only tests with gaps over 1 eV in r²SCAN, on three oxides and TiCoSb, whose gaps reach 2.2 eV, it fell short of all 14 measured coefficients, typically by a third."}, "notes": ["BoltzTraP2 interpolated the bands from 498 k-points that symmetry leaves distinct, and misses further points near the edges by about 1 meV.", "Each mass is that of one parabolic band with as many holes and the same conductivity or Seebeck coefficient.", "While one sign of carrier conducts, the coefficient depends on how the relaxation time changes with energy, and not on its length. The second set of values has scattering in proportion to the density of states, which in doped crystals missed measurements by more, nearly always falling short, and sometimes had the wrong sign.", "The highest power factor is sought among the dopings of 10¹⁷ to 10²¹ per cm³ that give the coefficient the carriers' own sign, and leave the Fermi level within 0.5 eV of the gap.", "Doping only moves the Fermi level in the static crystal's bands, which is crude at 10²¹ per cm³. Phonon drag and polarons are left out, and whether the crystal can be so doped or so heated isn't calculated.", "The remaining notes are on the crystal's structure and ground state.", "The gap in r²SCAN is typically 20 to 30% too narrow, by our tests."], "caution": "Some of these results are doubtful; see the notes after them.", "values": {"net_doping_per_cm3": [1e+18, 1e+19, 1e+20, 1e+21], "seebeck_coefficient_microvolt_per_K": {"300 K": [477, 288, 141, 23], "600 K": [598, 402, 215, 48], "900 K": [647, 449, 254, 71]}, "seebeck_coefficient_with_scattering_by_density_of_states_microvolt_per_K": {"300 K": [368, 183, 64, 19], "600 K": [504, 310, 146, 38], "900 K": [580, 384, 201, 53]}, "seebeck_coefficient_by_axis_microvolt_per_K": {"best conducting": {"300 K": [483, 294, 146, 25], "600 K": [604, 407, 220, 49], "900 K": [651, 453, 258, 70]}, "second": {"300 K": [455, 266, 113, 1], "600 K": [561, 364, 178, 15], "900 K": [608, 410, 217, 48]}, "third": {"300 K": [419, 234, 121, 12], "600 K": [568, 373, 201, 87], "900 K": [658, 462, 277, 176]}}, "conductivity_over_relaxation_time_1e18_per_ohm_m_s": {"300 K": [0.067, 0.66, 5.9, 42], "600 K": [0.056, 0.56, 5.3, 40], "900 K": [0.05, 0.5, 4.8, 37]}, "conductivity_over_relaxation_time_by_axis_1e18_per_ohm_m_s": {"best conducting": {"300 K": [0.17, 1.6, 15, 120], "600 K": [0.15, 1.5, 14, 110], "900 K": [0.13, 1.3, 13, 100]}, "second": {"300 K": [0.029, 0.28, 2.1, 7.7], "600 K": [0.019, 0.19, 1.6, 7.0], "900 K": [0.014, 0.14, 1.3, 6.4]}, "third": {"300 K": [0.0069, 0.061, 0.38, 2.1], "600 K": [0.004, 0.039, 0.33, 2.3], "900 K": [0.0033, 0.033, 0.31, 2.9]}}, "fermi_level_below_the_valence_band_top_eV": {"300 K": [-0.07, 0.0, 0.08, 0.29], "600 K": [-0.21, -0.09, 0.04, 0.29], "900 K": [-0.38, -0.2, -0.01, 0.28]}, "conductivity_mass_in_electron_masses": {"300 K": [0.42, 0.43, 0.48, 0.67], "600 K": [0.5, 0.5, 0.53, 0.71], "900 K": [0.57, 0.57, 0.59, 0.76]}, "seebeck_mass_in_electron_masses": {"300 K": [0.88, 0.93, 1.2, 0.77], "600 K": [1.1, 1.1, 1.2, 0.8], "900 K": [1.1, 1.1, 1.1, 0.82]}, "highest_power_factor_over_relaxation_time_1e10_W_per_m_K2_s": {"300 K": 13, "600 K": 27, "900 K": 37}, "doping_at_that_power_factor_per_cm3": {"300 K": 2e+20, "600 K": 2e+20, "900 K": 3e+20}, "seebeck_coefficient_at_that_power_factor_microvolt_per_K": {"300 K": 110, "600 K": 158, "900 K": 176}, "gap_of_these_bands_eV": 2.01}, "structure": {"cell": {"a": 13.464, "b": 4.078, "c": 7.037, "beta": 100.39}, "sites": [["Zn", "2a", 0, 0, 0], ["Zn", "2a", 0.2278, 0, 0.748], ["Zn", "2a", 0.4718, 0, 0.4433], ["Zn", "2a", 0.7437, 0, 0.2031], ["Te", "2a", 0.4256, 0, 0.7915], ["Te", "2a", 0.6692, 0, 0.5256], ["S", "2a", 0.1784, 0, 0.0482], ["S", "2a", 0.921, 0, 0.275]], "relaxed_in": "r²SCAN", "starting_structure": "a calculated one from the Alexandria database"}, "ground_state": {"method": "r²SCAN", "program": "dft", "energy_above_hull_meV_per_atom": 50, "magnetic_order": "none"}, "notes_on_the_results": {"notes": ["The bands are r²SCAN's, corrected by a fit to HSE06's own levels at 55 k-points. Near the edges the fit misses a point that is left out of it by about 1 meV, on average.", "The bands have a gap of 2.01 eV, against a gap of 1.52 eV in r²SCAN with spin–orbit coupling.", "Within 0.3 eV of their top, the valence bands have maxima at Γ (one valley).", "The values without an axis are for grains of all orientations side by side. In so low a symmetry the axes are the conductivity's principal ones, which are found anew at each doping and temperature. It can conduct under 5% as well along the third as it does at best, so the coefficient there is of little use."]}, "run_times": {"this_property": ["r²SCAN+SOC single point with band energies, 7 runs (8 atoms, 60 k-points): from 11 s (bands at 14 k-points) to 38 s (bands at 126 k-points) on 16 vCPUs (AMD EPYC), summing to 2.6 min.", "Gaussian-process model of a hybrid's correction to the bands, 3 runs: 2 to 3 s each on 4 vCPUs (AMD EPYC), summing to 7 s.", "HSE06+SOC single point with band energies, 2 runs (8 atoms, 16 k-points, light settings): 1.9 min (bands at 20 k-points) and 2.0 min (bands at 28 k-points) on 16 vCPUs (AMD EPYC).", "BoltzTraP2, band interpolation and Boltzmann transport (8 atoms, 12 bands, 498 irreducible k-points): 30 s on 4 vCPUs (AMD EPYC).", "BoltzTraP2, band interpolation and search for valleys (8 atoms, 12 bands, 498 irreducible k-points): 22 s on 4 vCPUs (AMD EPYC).", "Together these used 1.8 vCPU-hours."]}}